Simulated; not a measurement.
{"formula": "Ba6AuZn2", "space_group": "C2/m", "property": "a calculation that gave no result", "of": {"calculation": "Bader's analysis"}, "method": {"name": "Bader's analysis, for the crystal as relaxed in r²SCAN", "program": "dft"}, "caution": "The crystal's structure or ground state is in some doubt; see the notes after the results.", "structure": {"cell": {"a": 16.356, "b": 11.66, "c": 33.47, "beta": 90.78}, "sites": [["Ba", "4i", 0.0502, 0, 0.3889], ["Ba", "4i", 0.0514, 0, 0.891], ["Ba", "4i", 0.2294, 0, 0.477], ["Ba", "4i", 0.2293, 0, 0.7867], ["Ba", "4i", 0.2307, 0, 0.9794], ["Ba", "4i", 0.2331, 0, 0.2848], ["Ba", "4i", 0.438, 0, 0.3773], ["Ba", "4i", 0.4448, 0, 0.8826], ["Ba", "8j", 0.086, 0.2975, 0.2962], ["Ba", "8j", 0.0875, 0.2316, 0.5411], ["Ba", "8j", 0.0889, 0.233, 0.0401], ["Ba", "8j", 0.0886, 0.3011, 0.7928], ["Ba", "8j", 0.1495, 0.1745, 0.1694], ["Ba", "8j", 0.1515, 0.178, 0.6716], ["Ba", "8j", 0.1667, 0.3317, 0.9155], ["Ba", "8j", 0.1676, 0.3337, 0.4172], ["Au", "2a", 0, 0, 0], ["Au", "2c", 0, 0, 0.5], ["Au", "4i", 0.1644, 0, 0.088], ["Au", "4i", 0.1641, 0, 0.5901], ["Au", "4i", 0.4368, 0, 0.2806], ["Zn", "4i", 0.0016, 0, 0.7154], ["Zn", "4i", 0.005, 0, 0.7868], ["Zn", "4i", 0.4418, 0, 0.5207], ["Zn", "4i", 0.4446, 0, 0.0227], ["Zn", "8j", 0.2431, 0.3926, 0.1186], ["Zn", "8j", 0.2496, 0.1098, 0.3795]], "relaxed_in": "r²SCAN", "starting_structure": "a calculated one from the Alexandria database"}, "ground_state": {"method": "r²SCAN", "program": "dft", "energy_above_hull_meV_per_atom": 54, "magnetic_order": "ferrimagnetic", "kind_of_order_is_decided_in_this_method": false}, "notes_on_the_results": {"notes": ["The DFT code has no result, since this run didn't finish.", "The remaining notes are on the crystal's structure and ground state.", "The crystal's relaxation began in space group Immm with 18 atoms in the primitive cell, and didn't keep that symmetry.", "The magnetic order is undecided, since a rougher run with opposed spins, which are slight within the atomic spheres, ended near or below parallel spins and wasn't followed up. DFT often gives a metal weak moments that the real one lacks, so this one's may not be real."]}, "run_times": {"this_calculation": ["r²SCAN single point with Bader charges, with its SCF unconverged, 2 runs (72 atoms, 48 k-points, spin-polarised): 88 min to 3.0 h each on 32 vCPUs (Intel Xeon).", "r²SCAN single point with Bader charges, out of memory (72 atoms, 48 k-points, spin-polarised): 2 s on 32 vCPUs (Intel Xeon).", "Together these used 143 vCPU-hours."]}}